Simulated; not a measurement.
{"formula": "P", "space_group": "Pmna", "property": "plasma frequency and Fermi velocity", "method": {"name": "r²SCAN+rVV10", "program": "The DFT code and BoltzTraP2 26.3.1", "known_error": "In our tests on 28 metals, its plasma frequencies missed the measured ones by 13% in the median and were mostly too high, most of all in the magnets Fe and FeSn, at 1.7 and 2.6 times the measured."}, "caution": "Some of these results are doubtful; see the notes after them.", "structure": {"cell": {"a": 3.294, "b": 5.676, "c": 4.47}, "sites": [["P", "4h", 0, 0.1871, 0.0852]], "relaxed_in": "r²SCAN+rVV10", "starting_structure": "a calculated one from the Alexandria database"}, "values": {"plasma_frequency_eV": null, "rms_fermi_velocity_1e5_m_per_s": null, "resistivity_times_mean_free_path_1e-16_ohm_m2": null}, "ground_state": {"method": "r²SCAN+rVV10", "program": "dft", "energy_above_hull_meV_per_atom": 29, "magnetic_order": "none"}, "notes_on_the_results": {"notes": ["The sums over the Fermi surface are at 300 K, without spin–orbit coupling. The plasma frequency is Drude's, unscreened. All electrons are taken to have one mean free path λ, which isn't calculated. Correlations that make electrons heavier are left out. The figures below failed a check, so they are only a guide, and aren't given as values.", "The plasma frequency is 0.63 eV along c, 0.25 along b and 0.13 along a, with a root mean square of 0.40. The root-mean-square velocity is 4.20 × 10⁵ m/s. On their own k-mesh, these sums have 0.007 states per eV and atom at the Fermi level.", "The resistivity times λ is 618 × 10⁻¹⁶ Ω m² along c, 2800 along b and 7600 along a, with a harmonic mean of 1400. A product of over 999 isn't given as a value, since it is only rough, and the k-mesh's noise can make it far too low.", "With under 0.02 states per eV and atom at the Fermi level the sums are unsure, since the k-meshes may miss or misjudge such small pockets of carriers.", "These figures aren't settled: between the two densest k-meshes that were used, the lowest, the middle and the highest plasma frequency differ by 0.00, 0.03 and 0.05 eV, and their root mean square by 9%.", "A plasma frequency under 0.2 eV may be mostly the k-mesh's noise.", "A check of the slopes at some points suggests that the interpolation makes the plasma frequency about 5% too low.", "The remaining notes are on the crystal's structure and ground state.", "The crystal lies 29 meV per atom above another structure of this formula, in space group P2/c.", "The ground state's bands, in r²SCAN+rVV10, touch or overlap only slightly, and that functional can close a real gap."]}, "run_times": {"this_property": ["r²SCAN+rVV10 single point with band energies, 7 runs (4 atoms, 280 k-points): from 8 s to 12 s (both of those: bands at 320 k-points) on 4 vCPUs (AMD EPYC), summing to 70 s.", "r²SCAN+rVV10 single point with band energies, 9 runs (4 atoms, 280 k-points): from 8 s (bands at 1,008 k-points) to 17 s (bands at 3,042 k-points) on 16 vCPUs (AMD EPYC), summing to 2.1 min.", "BoltzTraP2, band interpolation and Boltzmann transport, 4 runs (4 atoms): from 4 s (2 bands, 156 irreducible k-points) to 41 s (3 bands, 2,717 irreducible k-points) on 4 vCPUs (Intel Xeon), summing to 57 s.", "BoltzTraP2, band interpolation and Boltzmann transport, 2 runs (4 atoms, 3 bands): 4.5 min (7,380 irreducible k-points) and 16 min (15,210 irreducible k-points) on 32 vCPUs (AMD EPYC).", "Together these used 11 vCPU-hours."]}}